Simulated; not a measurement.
{"formula": "CdZnTe2", "space_group": "P3m1", "property": "point defect", "of": {"defect": "Te on Zn's site"}, "method": {"name": "HSE06 supercell at one k-point, with the atoms held where r²SCAN+rVV10 left them after a search in PBEsol, and corrected for its size", "program": "VASP 6.6.1, with our DFT code for the band gap and the permittivities, and pydefect 0.10.1 for the correction"}, "notes": ["Charges from +4 to −2 were calculated, in a supercell of 48 atoms whose images lie 11.5 Å apart. There, at one mean-value k-point, away from Γ, VASP relaxed 30 defect structures with PBEsol, and then, with r²SCAN+rVV10, the best at each charge that the defect held. A relaxation stops, often at its first step in the second functional, once it is predicted to gain under 4 meV more in the first or 8 meV in the second, and that gain is counted. One that runs out of steps may have up to 50 meV left. The size correction (after Kumagai and Oba) uses a static permittivity of 10.1 to 10.5 by axis.", "Only the nearest neighbours are listed, so longer bonds may be left out.", "The remaining notes are on the crystal's structure and ground state.", "The gap in r²SCAN+rVV10 is typically 20 to 30% too narrow, by our tests.", "With spin–orbit coupling a gap in r²SCAN+rVV10 is usually too narrow, so it needn't be nearer the real one than the gap without."], "values": {"host_band_gap_eV": 1.69, "stable_charges": [1, 0, -2], "transition_levels": [{"charges": "+1/0", "above_valence_band_eV": 0.2, "below_conduction_band_eV": 1.49}, {"charges": "0/-2", "above_valence_band_eV": 1.24, "below_conduction_band_eV": 0.45}]}, "structure": {"cell": {"a": 4.434, "c": 7.355}, "sites": [["Cd", "1a", 0, 0, 0], ["Zn", "1b", "1/3", "2/3", 0.4924], ["Te", "1a", 0, 0, 0.3819], ["Te", "1b", "1/3", "2/3", 0.8508]], "relaxed_in": "r²SCAN+rVV10", "starting_structure": "a calculated one from the Alexandria database"}, "ground_state": {"method": "r²SCAN+rVV10", "program": "our DFT code", "energy_above_hull_meV_per_atom": 25, "magnetic_order": "none"}, "notes_on_the_results": {"notes": ["VASP then ran HSE06 on five of the defect's structures and on the perfect cell, with the atoms held. Those are the states that were stable in r²SCAN or might become so, and the hybrid hasn't tested any other charge. The valence-band top is the perfect cell's highest level, moved by r²SCAN's step from its k-point to the true top, and the gap of 1.7 eV is HSE06's by our DFT code. These values leave out spin–orbit coupling, which narrows the ground state's gap by 0.27 eV.", "As the Fermi level rises through the gap, the defect's charge goes from +1 to 0, then −2. (+1/0) lies 0.20 eV above the valence-band top and 1.49 eV below the conduction-band bottom. (0/−2) lies 1.24 eV above the valence-band top and 0.45 eV below the conduction-band bottom. It takes more than one electron at once (negative U), and there the charge −1 lies 0.10 eV higher.", "Counting from the valence-band top, the study from r²SCAN+rVV10's energies, in the same gap, has (+1/0) at 0.21 eV; (0/−2) at 1.14 eV.", "At a charge of +1, with one unpaired electron and 84% of the atoms' spin on two Te, it has 4 Te at 2.86 to 3.41 Å, where Zn had 4 Te at 2.64 to 2.69 Å, and lies 0.6 Å off the site. At a charge of 0, it has 3 Te at 2.86 to 2.97 Å, where Zn had 4 Te at 2.64 to 2.69 Å (of which 1 Te is now 3.78 Å away), and lies 1.0 Å off the site. At a charge of −2, it has 1 Zn at 2.83 Å, 2 Te at 2.88 to 3.13 Å and 1 Cd at 2.90 Å, where Zn had 4 Te at 2.64 to 2.69 Å (of which 2 Te are now 3.78 to 3.90 Å away), and lies 1.8 Å off the site, and one Te atom has moved 1.4 Å away from the defect's site.", "The remaining notes are on the crystal's structure and ground state.", "Another structure of this formula, one from the Materials Project in space group I-42d, lies 22 meV per atom below the crystal."], "on_the_method": {"known_error": "This sort of defect wasn't checked systematically, but donors' levels deeper than 0.1 eV were 0.3 eV from measured ones on average, and anion vacancies' 0.5 eV."}}, "run_times": {"this_property": ["Our DFT code, r²SCAN single point, 2 runs (4 atoms): 3 s (75 k-points) and 6 s (375 k-points) on 4 vCPUs (AMD EPYC).", "Our DFT code, r²SCAN single point with band energies, 2 runs (4 atoms, 75 k-points): 4 s (bands at 7 k-points) and 7 s (bands at 68 k-points) on 4 vCPUs (AMD EPYC).", "Our DFT code, HSE06 single point (4 atoms, 144 k-points): 20 s on 16 vCPUs (AMD EPYC).", "Our DFT code, r²SCAN single point with band energies (4 atoms, 196 k-points, bands at 4 k-points): 6 s on 4 vCPUs (AMD EPYC).", "Our DFT code, r²SCAN DFPT Γ-point phonons, permittivity and Born charges with their ground state (4 atoms, 240 k-points, 756-point k-mesh for the density and further k-points of its own for the field's response): 38 s on 16 vCPUs (AMD EPYC).", "pydefect, finite-size charge corrections, 31 runs: 2 to 3 s each on 4 vCPUs (AMD EPYC), summing to 67 s.", "Its runs, timed or not, include those on the perfect crystal, and the semilocal search for the defect's structures."]}}